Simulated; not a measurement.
{"formula": "Mg3ZnO4", "space_group": "Pm-3m", "property": "point defect", "of": {"defect": "O vacancy", "site": ["O", "3d", 0.5, 0, 0]}, "method": {"name": "DD-RSH-CAM supercell at one k-point, with the atoms held where r²SCAN left them after a search in PBEsol, and corrected for its size", "program": "VASP 6.6.1, with our DFT code for the band gap and the permittivities, and pydefect 0.10.1 for the correction", "known_error": "Seven anion vacancies' levels were 0.2 eV from measured ones on average."}, "notes": ["Charges from +2 to 0 were calculated, in a supercell of 96 atoms whose images lie 10.3 Å apart. There, at one mean-value k-point, away from Γ, VASP relaxed seven defect structures with PBEsol, and then, with r²SCAN, the best at each charge that the defect held. A relaxation stops, often at its first step in the second functional, once it is predicted to gain under 4 meV more in the first or 8 meV in the second, and that gain is counted. One that runs out of steps may have up to 50 meV left. The size correction (after Kumagai and Oba) uses a static permittivity of 12.3. Of two sites it is on the one that is lowest at a charge of +2, by 1.07 eV in PBEsol. Its other charges were started only there, and on another site its levels may differ.", "In our tests on nine oxides of Zn, Cd or main-group metals, DD-RSH-CAM's gap was always wider than the measured one, by 0.7 eV on average. So this gap may be too wide, and levels may lie nearer one edge or both than is given.", "The remaining notes are on the crystal's structure and ground state.", "The gap in r²SCAN is typically 20 to 30% too narrow, by our tests."], "caution": "Some of these results are doubtful; see the notes after them.", "values": {"host_band_gap_eV": 6.17, "stable_charges": [2, 1, 0], "further_charges_may_be_stable": true, "transition_levels": [{"charges": "+2/+1", "above_valence_band_eV": 3.17, "below_conduction_band_eV": 3.0}, {"charges": "+1/0", "above_valence_band_eV": 3.85, "below_conduction_band_eV": 2.32}]}, "structure": {"cell": {"a": 4.223}, "sites": [["Mg", "3c", 0, 0.5, 0.5], ["Zn", "1a", 0, 0, 0], ["O", "1b", 0.5, 0.5, 0.5], ["O", "3d", 0.5, 0, 0]], "relaxed_in": "r²SCAN", "starting_structure": "a calculated one from the Materials Project"}, "ground_state": {"method": "r²SCAN", "program": "our DFT code", "energy_above_hull_meV_per_atom": 22, "magnetic_order": "none"}, "notes_on_the_results": {"notes": ["VASP then ran DD-RSH-CAM on three of the defect's structures and on the perfect cell, with the atoms held. Those are the states that were stable in r²SCAN or might become so, and the hybrid hasn't tested any other charge. The valence-band top is the perfect cell's highest level, moved by r²SCAN's step from its k-point to the true top, and the gap of 6.2 eV is DD-RSH-CAM's by our DFT code. DD-RSH-CAM's share of exact exchange falls from 100% at short range to 29% at long range, which is the inverse of the crystal's electronic permittivity, and is half way between at 0.3 Å.", "As the Fermi level rises through the gap, the defect's charge goes from +2 to +1, then 0. (+2/+1) lies 3.17 eV above the valence-band top and 3.00 eV below the conduction-band bottom. (+1/0) lies 3.85 eV above the valence-band top and 2.32 eV below the conduction-band bottom. No negative state was found to be stable in the gap.", "Counting from the valence-band top, the study from r²SCAN's energies, in HSE06's gap of 4.2 eV, has (+2/+1) at 1.96 eV; (+1/0) at 2.52 eV. That puts (+2/+1) 2.25 eV and (+1/0) 1.69 eV below HSE06's conduction-band bottom.", "At a charge of +2, its 4 nearest Mg (at first 2.11 Å away) move about 0.2 Å outwards, and its 2 nearest Zn (at first 2.11 Å away) move about 0.15 Å outwards. At a charge of +1, with one unpaired electron, its 4 nearest Mg (at first 2.11 Å away) move about 0.1 Å outwards, and its 2 nearest Zn (at first 2.11 Å away) move by under 0.05 Å on average. At a charge of 0, its 4 nearest Mg (at first 2.11 Å away) move about 0.1 Å outwards, and its 2 nearest Zn (at first 2.11 Å away) move about 0.3 Å inwards.", "No run was made at a negative charge, since the search stops where PBEsol shows no level of the defect's own for more electrons, so such a state isn't ruled out."]}, "run_times": {"this_property": ["Our DFT code, r²SCAN DFPT permittivity and Born charges with their ground state (8 atoms, 128 k-points, further k-points of its own for the field's response): 9 s on 4 vCPUs (AMD EPYC).", "Our DFT code, RPA@r²SCAN dielectric matrix at one q-point with its ground state (8 atoms, 2×2×2 k-mesh, 676 empty bands, 150 eV screening cutoff): 5 s on 4 vCPUs (AMD EPYC).", "Our DFT code, DD-RSH-CAM single point (8 atoms, 5×5×5 k-mesh): 5 s on 16 vCPUs (AMD EPYC).", "Our DFT code, DD-RSH-CAM's screened stand-in single point with band energies (8 atoms, 5×5×5 k-mesh, bands at 1 k-point): 15 s on 16 vCPUs (AMD EPYC).", "Our DFT code, r²SCAN single point (8 atoms, 128 k-points): 4 s on 4 vCPUs (AMD EPYC).", "Our DFT code, HSE06 single point with band energies (8 atoms, 5×5×5 k-mesh, bands at 1 k-point): 11 s on 16 vCPUs (AMD EPYC).", "Our DFT code, r²SCAN single point with band energies (8 atoms, 256 k-points, bands at 4 k-points): 3 s on 4 vCPUs (Intel Xeon 6975P-C).", "Our DFT code, r²SCAN DFPT Γ-point phonons, permittivity and Born charges with their ground state (8 atoms, 128 k-points, further k-points of its own for the field's response): 25 s on 4 vCPUs (Intel Xeon 6975P-C).", "pydefect, finite-size charge corrections, 9 runs: 2 to 3 s each on 4 vCPUs, summing to 19 s.", "Its runs, timed or not, include those on the perfect crystal, and the semilocal search for the defect's structures."]}}